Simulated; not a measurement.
{"formula": "Fr2Pt3S4", "space_group": "Fmmm", "property": "band gap", "method": {"name": "HSE06, without phonons or spin–orbit coupling, but for the values that name the coupling", "program": "dft", "known_error": "In our tests on nine compounds of Pd, Pt or Ir without moments, none an oxide, fluoride or chloride, HSE06 missed the measured gap by 0.3 eV on average, either way."}, "notes": ["HSE06's band edges were sought on its k-mesh, at points where the ground state's bands lie at or near their edges, and where its own levels pointed to a narrower gap. So a place that symmetry doesn't fix is usually taken from those bands, and is only rough.", "The change that spin–orbit coupling makes to the gap is from HSE06 made self-consistent with it.", "Coordinates of k are in the reciprocal axes of the conventional cell.", "The remaining notes are on the crystal's structure and ground state.", "Nearly all the compounds of Fr from which the hull is built are copies of like elements' compounds, so a missing competing phase is likelier than usual."], "values": {"band_gap_eV": 2.62, "gap_type": "indirect", "valence_top_at": "zone-boundary point k = (0, 1, 1)", "conduction_bottom_at": "near k = (0.37, 0.06, 1)", "least_direct_gap_eV": 2.76, "least_direct_gap_at": "near k = (0, 0.76, 1)", "band_gap_with_spin_orbit_eV": 2.59, "least_direct_gap_with_spin_orbit_eV": 2.73}, "structure": {"cell": {"a": 6.443, "b": 10.972, "c": 13.789}, "sites": [["Fr", "8i", 0, 0, 0.3436], ["Pt", "4a", 0, 0, 0], ["Pt", "8e", 0.25, 0.25, 0], ["S", "16m", 0, 0.1681, 0.1067]], "relaxed_in": "r²SCAN+rVV10", "starting_structure": "a guess, made by putting other elements into another crystal's structure, with its cell estimated from like compounds, by learned potentials and a fit to DFT's volumes"}, "ground_state": {"method": "r²SCAN+rVV10", "program": "dft", "energy_above_hull_meV_per_atom": 0, "band_gap_eV": 1.81, "band_gap_with_spin_orbit_eV": 1.78, "magnetic_order": "none"}, "run_times": {"this_property": ["HSE06 single point with band energies, 2 runs (9 atoms): 17 s (45 k-points, bands at 11 k-points) and 30 s (3×3×3 k-mesh, bands at 3 k-points) on 16 vCPUs.", "HSE06+SOC single point with band energies (9 atoms, 3×3×3 k-mesh, bands at 3 k-points): 10 min on 32 vCPUs (Intel Xeon).", "Together these used 5.8 vCPU-hours."]}}